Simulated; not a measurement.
{"formula": "Cr5B3", "space_group": "I4/mcm", "property": "relaxed structure and ground state", "method": {"name": "vdW-DF3-opt2", "program": "VASP 6.6.1", "in_general": "The crystal is relaxed with density functional theory in VASP, a plane-wave PAW code, using vdW-DF3-opt2, a nonlocal van der Waals functional, with spin. DFT starts from a learned potential's guess (PET-MAD or PET-OMat) where that lies near the starting structure, and from the starting structure too where the guess goes far. A few collinear magnetic orders are tried wherever a moment survives, and the relaxation keeps the starting symmetry unless such an order lowers it. All this is at 0 K, for perfectly ordered crystals, without zero-point energy, spin–orbit coupling or a Hubbard U. VASP gives the energies, forces and stresses, and our own optimiser moves the atoms and the cell, with the stress corrected for the finite cutoff."}, "structure": {"cell": {"a": 5.409, "c": 9.895}, "sites": [["Cr", "4c", 0, 0, 0], ["Cr", "16l", 0.1711, 0.6711, 0.1464], ["B", "4a", 0, 0, 0.25], ["B", "8h", 0.3817, 0.8817, 0]], "relaxed_in": "vdW-DF3-opt2", "starting_structure": "a calculated one from the Materials Project", "before_relaxation": {"space_group": "I4/mcm", "cell": {"a": 5.41, "c": 9.864}, "sites": [["Cr", "4c", 0, 0, 0], ["Cr", "16l", 0.1711, 0.6711, 0.146], ["B", "4a", 0, 0, 0.25], ["B", "8h", 0.3819, 0.8819, 0]]}}, "values": {"volume_Å3_per_atom": 9.05, "density_g_per_cm3": 6.71, "formation_energy_eV_per_atom": -0.425, "band_gap_eV": 0.0, "magnetic_order": "none"}, "notes_on_the_results": {"notes": ["Relaxed Cr₅B₃: space group I4/mcm, 16 atoms in the primitive cell, 9.05 Å³ per atom, 6.71 g/cm³", "Neighbours: Cr1 has 6 B (4 at 2.16 and 2 at 2.47 Å) and 8 Cr at 2.47 Å [CrB₆ octahedron, uneven bonds]. Cr2 has 5 B (2 at 2.15, 1 at 2.17 and 2 at 2.25 Å) and 11 Cr at 2.38 to 2.90 Å. B1 has 10 Cr (8 at 2.25 and 2 at 2.47 Å). B2 has 1 B at 1.81 Å and 8 Cr (4 at 2.15, 2 at 2.16 and 2 at 2.17 Å).", "Formation energy: −0.425 eV per atom, from antiferromagnetic bcc Cr (space group Im-3m) and α-rhombohedral B (space group R-3m).", "Magnetism: no moments. No lower state came from starting with parallel or opposed spins.", "Band gap (vdW-DF3-opt2): none, so it is a metal. The density of states at the Fermi level, averaged over about 0.1 eV, is 0.76 per eV per atom."]}, "run_times": {"this_calculation": ["The learned potential PET-OMat, first guess at the structure, which DFT may not use (16 atoms): 9 s on 4 vCPUs (AMD EPYC).", "VASP, vdW-DF3-opt2 single point, 20 runs: from 55 s (16 atoms, 200 k-points, light settings) to 8.1 min (32 atoms, 100 k-points, spin-polarised, light settings) on 32 vCPUs, summing to 54 min.", "The learned potential PET-OMat, finite-difference Hessian to precondition DFT's relaxation, 2 runs (16 atoms): 9 s each on 4 vCPUs (AMD EPYC).", "VASP, vdW-DF3-opt2 relaxation, 2 runs (16 atoms): 4.0 min (392 k-points, 3 steps) and 4.4 min (147 k-points, 4 steps) on 32 vCPUs.", "VASP, vdW-DF3-opt2 single point with band energies (16 atoms, 288 k-points, bands at 90 k-points): 3.6 min on 32 vCPUs (AMD EPYC).", "Together these used 35 vCPU-hours."]}}